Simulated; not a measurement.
{"formula": "ThOs2", "space_group": "Fd-3m", "property": "electric field gradients and quadrupole couplings", "method": {"name": "r²SCAN", "program": "dft", "known_error": "These runs use's own PAW data, which differ from the ground state's."}, "notes": ["The gradients are for atoms at rest. Vzz is the tensor's principal value of largest size. A coupling is the size of eQVzz/h, for the isotope's tabulated quadrupole moment Q (Stone, IAEA, INDC(NDS)-0833, 2021).", "Spin–orbit coupling is left out, which can move the gradients at and beside Th and Os. In our tests it moved some heavy elements' by next to nothing, and Bi's in Bi₂Se₃ by over half.", "We haven't compared a gradient at Os with measurement, so the known error doesn't cover it.", "The remaining notes are on the crystal's structure and ground state.", "A real form can lie above another if it is made at high pressure or temperature. DFT can also misrank two forms, as r²SCAN puts rutile above anatase, and hcp Co above bcc."], "caution": "The crystal's structure or ground state is in some doubt; see the notes after the results.", "structure": {"origin_choice": 2, "cell": {"a": 7.693}, "sites": [["Th", "8a", 0.125, 0.125, 0.125], ["Os", "16d", 0.5, 0.5, 0.5]], "relaxed_in": "r²SCAN", "starting_structure": "a measured one from the Crystallography Open Database"}, "values": {"sites": {"Th": {"Vzz_1e21_V_per_m2": 0.0}, "Os": {"Vzz_1e21_V_per_m2": -26.7, "asymmetry": 0.0, "Vzz_axis": "along ⟨111⟩", "isotope": "189Os", "quadrupole_coupling_size_MHz": 556, "highest_NQR_line_MHz": 278}}}, "ground_state": {"method": "r²SCAN", "program": "dft", "energy_above_hull_meV_per_atom": 9, "magnetic_order": "none"}, "notes_on_the_results": {"notes": ["Among the atoms of Os, Vzz lies along 4 different directions.", "By Löwdin's projections in the DFT code, Os's d orbitals hold 6.93 electrons, and dxy + dx²−y² − (dxz + dyz)/2 − dz² is +0.24, with z along the axis of Vzz. These counts move charge from anions to cations, so they compare only between sites with like neighbours, and to about 0.03 electron. A positive imbalance makes Vzz more positive, but uneven p orbitals, which aren't counted, often outweigh it.", "The remaining notes are on the crystal's structure and ground state.", "The crystal lies 9 meV per atom above another structure of this formula, one built by analogy with a form of ThRe₂, in space group P6_3/mmc."]}, "run_times": {"this_property": ["r²SCAN single point with electric field gradients (6 atoms, 15×15×15 k-mesh): 52 s on 4 vCPUs (Intel Xeon).", "r²SCAN single point with electric field gradients on a coarser k-mesh as a check (6 atoms, 12×12×12 k-mesh): 16 s on 4 vCPUs (Intel Xeon).", "r²SCAN single point (6 atoms, 9×9×9 k-mesh): 9 s on 4 vCPUs (AMD EPYC).", "Together these used 5.1 vCPU-minutes."]}}